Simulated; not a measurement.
{"formula": "La3PbC", "space_group": "Pm-3m", "property": "electron–phonon coupling and superconductivity", "method": {"name": "Harmonic phonons and their coupling to the electrons by linear response in PBEsol, with spin–orbit coupling, and then the isotropic Eliashberg equations, with an assumed μ* of 0.13, the conventional value (arXiv:cond-mat/9604124), which we take at the phonons' root mean square energy", "program": "dft", "known_error": "In our tests on 11 heavy superconductors it gave 0.4 to 3.4 times the measured transition temperatures, and typically 0.8 times."}, "notes": ["The mesh of phonons stands for a supercell 16 Å wide. The electrons' smearing of 0.4 eV, with which the phonons were calculated, can hide a weak charge-density wave. For the sums over the Fermi surface, the phonons and their coupling were interpolated onto a much denser mesh.", "Our own script gets the gap at 0 K, which is Δ and not 2Δ, from the isotropic transition by Mitrović's fit, the coherence length from that gap, and the penetration depth from λ and the plasma energy, as means over directions for a crystal without defects.", "It's in PBEsol since we don't run r²SCAN's linear response with spin–orbit coupling."], "caution": "Some of these results are doubtful; see the notes after them.", "values": {"electron_phonon_coupling_lambda": 0.73, "lambda_by_the_element_that_moves": {"La": 0.39, "Pb": 0.11, "C": 0.23}, "three_lowest_branches_share_of_lambda_percent": 23, "most_strongly_coupled_share_of_the_zone_that_gives_half_of_lambda_percent": 37, "superconducting_temperature_K": 3.8, "superconducting_temperature_at_other_mu_star_K": {"0.10": 5.1, "0.16": 2.8}, "superconducting_temperature_anisotropic_K": 14, "superconducting_temperature_by_mcmillans_formula_K": 4.5, "superconducting_temperature_by_allen_and_dynes_formula_K": 4.7, "superconducting_gap_meV": 0.6, "gap_spread_percent": 90, "london_penetration_depth_nm": 93, "coherence_length_nm": 81, "sommerfeld_coefficient_with_phonon_enhancement_mJ_per_K2_per_mol_of_formula_units": 11, "states_of_both_spins_at_fermi_level_per_eV_per_atom": 0.51, "plasma_energy_eV": 2.8, "root_mean_square_fermi_speed_1e6_m_per_s": 0.4, "coupling_weighted_logarithmic_mean_phonon_energy_meV": 13, "coupling_weighted_root_mean_square_phonon_energy_meV": 20, "lambda_times_mean_square_phonon_energy_meV2": 300, "phonon_energy_below_which_half_of_lambda_lies_meV": 10, "highest_phonon_energy_meV": 48}, "structure": {"cell": {"a": 5.24}, "sites": [["La", "3c", 0, 0.5, 0.5], ["Pb", "1a", 0, 0, 0], ["C", "1b", 0.5, 0.5, 0.5]], "relaxed_in": "r²SCAN", "starting_structure": "a calculated one from the Materials Project"}, "ground_state": {"method": "r²SCAN", "program": "dft", "energy_above_hull_meV_per_atom": 0, "magnetic_order": "none"}, "notes_on_the_results": {"notes": ["The values aren't for the structure given, but for the one to which it relaxes again in PBEsol without spin–orbit coupling, where its volume is 4.1% smaller.", "The anisotropic transition temperature is from equations that let the gap vary over the Fermi surface, and follow the density of states away from the Fermi level. At a quarter of that temperature, the middle 90% of the states at the Fermi level have gaps of 1.00 to 2.80 meV, a spread of 90% of their mean.", "With an eighth of the points on the mesh for the Fermi surface, λ comes out 5% lower, and the transition 0.6 K lower. The density of states on the mesh for the Fermi surface is 7% below the converged one, so λ is probably about as much too low. The figure that is given for the states at the Fermi level is the converged one, and not the mesh's. There were 2 runs, in which the phonons' mesh, the k-points and the Fermi surface's mesh stood for supercells of the following widths. At 16, 31 and 83 Å, the Fermi surface wasn't well resolved, and λ was 0.75. The run at 16, 31 and 114 Å gave this result. The phonons' own mesh wasn't refined. The phonons were calculated directly at none of the wavevectors that would double the primitive cell, so an instability there could be missed.", "The anisotropic transition temperature is over three times the isotropic one. It and the gaps' spread may rest on the coupling between a few states, which the mesh may not resolve."]}, "run_times": {"this_property": ["PBEsol single point, 2 runs (5 atoms): 4 s (54 k-points) and 7 s (686 k-points) on 4 vCPUs (AMD EPYC).", "PBEsol relaxation (5 atoms, 256 k-points, 5 steps): 7 s on 4 vCPUs (AMD EPYC).", "PBEsol+SOC DFPT electron–phonon coupling with its ground state, Boltzmann resistivity and Eliashberg equations, 2 runs (5 atoms, 6×6×6 k-mesh, 3×3×3 q-mesh): 6.8 min (16×16×16 fine k- and q-mesh) and 7.1 min (22×22×22 fine k- and q-mesh) on 60 vCPUs (Intel Xeon).", "Together these used 14 vCPU-hours."]}}